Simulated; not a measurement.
{"formula": "CuInS2", "space_group": "I-42d", "property": "each d shell's own U and V, and the gap and moments with them", "method": {"name": "linear response for U and V in r²SCAN, starting from the crystal as relaxed in r²SCAN", "program": "dft", "settings": {"element": "Cu"}, "run_in": "r²SCAN+U+V", "as_run": ["Linear response in the DFT code, in r²SCAN, gives this crystal no U. Cu has a full d shell, with every orbital at least 97% filled, and a full shell barely responds to a shift of its levels, so that a U from it would mean nothing."], "in_general": "U, the repulsion within a d shell, and V, that with the ligands' p shells, come from their occupations' response to shifted levels, self-consistently in r²SCAN, on the ground state's structure and magnetic order. A U belongs to its functional and orbitals, here the 2+ ions'. Gaps missed measured ones by 0.4 eV on average in chlorides, bromides and chalcogenides, and 1 in oxides. MnF₂'s is over 3 eV too narrow. The DFT code calculates the states, their responses and each U and V. Our own scripts take means, gaps and orbitals' shares from its outputs, and the middle of any V that it gives only as a range."}, "values": {"mean_U_by_linear_response_in_r²SCAN_in_eV": null, "mean_V_to_the_ligands_by_linear_response_in_r²SCAN_in_eV": null, "band_gap_by_r²SCAN+U+V_in_eV": null, "band_gap_by_r²SCAN+U_with_its_own_U_and_no_V_in_eV": null, "largest_moment_of_an_atom_by_r²SCAN+U+V_in_μB": null}, "structure": {"cell": {"a": 5.521, "c": 11.132}, "sites": [["Cu", "4a", 0, 0, 0], ["In", "4b", 0, 0, 0.5], ["S", "8d", 0.2217, 0.25, 0.125]], "relaxed_in": "r²SCAN", "starting_structure": "a measured one from the Crystallography Open Database"}, "notes_on_the_results": {"notes": ["Linear response in the DFT code, in r²SCAN, gives this crystal no U. Cu has a full d shell, with every orbital at least 97% filled, and a full shell barely responds to a shift of its levels, so that a U from it would mean nothing."]}, "run_times": {"this_calculation": ["r²SCAN+U+V ground state (8 atoms, 2×2×2 k-mesh): 9 s on 4 vCPUs (AMD EPYC)."]}}